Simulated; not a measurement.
{"formula": "Na2In2GeSe6", "space_group": "Cc", "property": "an insulator's optical gap, which is its quasiparticle gap less the exciton's binding", "method": {"name": "G₀W₀ with the Wannier–Mott model, starting from the crystal as relaxed in r²SCAN+rVV10", "program": "dft", "as_run": ["Optical gap by G₀W₀, with the Wannier–Mott model in place of the Bethe–Salpeter equation, in the DFT code, from r²SCAN's states on its structure from r²SCAN+rVV10. Spin–orbit coupling, phonons and the ions' screening are left out."], "by_quantity": ["optical gap: G₀W₀ and the Wannier–Mott model, for the lowest exciton, which may be dark or indirect; with the binding by the Wannier–Mott model"], "in_general": "The lowest singlet exciton's binding energy is taken off G₀W₀'s gap from r²SCAN, which copper can make 1 eV too low. Spin–orbit coupling, phonons and the ions' screening are left out. The result missed 45 measured optical gaps above 3 eV by 0.4 eV on average, against HSE06's 0.8. It was 0.3 eV too high in d⁰ and f⁰ oxides under 5 eV, probably partly because our basis is incomplete, and averaged 0.3 too low above 5 eV. The DFT code calculates the quasiparticle levels and solves the equation. Our own scripts extrapolate both in k-points and basis, subtract the binding from the gap, and use the Wannier–Mott formula for an exciton that is too wide.", "caveats": ["No parameter was fitted to measurement, but r²SCAN is G₀W₀'s usual start here because it came nearest to measured gaps in tests, which may have included this crystal."]}, "notes": ["Optical gap by G₀W₀, with the Wannier–Mott model in place of the Bethe–Salpeter equation, in the DFT code, from r²SCAN's states on its structure from r²SCAN+rVV10. Spin–orbit coupling, phonons and the ions' screening are left out."], "caution": "Some of these results are doubtful; see the notes after them.", "values": {"optical_gap_by_G₀W₀_and_the_Wannier–Mott_model_in_eV": "2.88 (with the binding by the Wannier–Mott model)", "energy_of_the_lowest_direct_exciton_by_G₀W₀_and_the_Wannier–Mott_model_in_eV": 2.88, "excess_of_the_least_direct_gap_over_the_band_gap_by_G₀W₀_before_the_exciton_in_eV": 0, "binding_energy_of_the_exciton_that_the_optical_gap_counts_in_eV": "0.12 (by the Wannier–Mott model)", "band_gap_by_G₀W₀_before_the_exciton_in_eV": 3.0, "is_found_to_have_a_dark_or_weak_lowest_exciton_with_no_bright_line_within_0.4_eV_(counted_as_no_if_its_brightness_isn't_calculated)": false}, "structure": {"cell": {"a": 12.725, "b": 8.096, "c": 12.822, "beta": 108.9}, "sites": [["Na", "4a", 0, 0.0763, 0], ["Na", "4a", 0.2184, 0.3052, 0.67], ["In", "4a", 0.0364, 0.4209, 0.3135], ["In", "4a", 0.3513, 0.0644, 0.0087], ["Ge", "4a", 0.2903, 0.226, 0.2551], ["Se", "4a", 0.0185, 0.2758, 0.4854], ["Se", "4a", 0.2103, 0.0038, 0.8112], ["Se", "4a", 0.213, 0.2578, 0.0636], ["Se", "4a", 0.25, 0.4603, 0.3461], ["Se", "4a", 0.4143, 0.2005, 0.6268], ["Se", "4a", 0.4847, 0.235, 0.2999]], "relaxed_in": "r²SCAN+rVV10", "starting_structure": "a measured one from the Crystallography Open Database"}, "notes_on_the_results": {"notes": ["Band gap by G₀W₀: 3.00 eV, direct, at Γ. Other k-points, in another valley or along a flat band, lie so near an edge in energy that whether the gap is direct is too close to tell. Taken at face value, the valence band is 0.01 eV lower at a point near k = (0, 0.33, 0) than at Γ. Here k is in the reciprocal axes of the conventional cell.", "The exciton is too wide for the equation's k-meshes, so its binding there isn't settled. The Wannier–Mott model stands in, with r²SCAN's masses and an electronic permittivity of 5.29 by perturbation theory. It gives a binding energy of 0.12 eV. The exciton's brightness isn't calculated.", "Optical gap: 2.88 eV, with a numerical error of about 0.09 eV.", "Spin–orbit coupling narrows r²SCAN's gap by 0.06 eV, which isn't included."], "on_the_method": {"caveats": ["The exciton is too wide for the equation's k-meshes, so its binding there isn't settled. The Wannier–Mott model stands in, with r²SCAN's masses and an electronic permittivity of 5.29 by perturbation theory. It gives a binding energy of 0.12 eV."], "uncertainty_of_the_calculation": {"optical gap": "0.09 eV"}}}, "run_times": {"this_calculation": ["G₀W₀@r²SCAN quasiparticle energies with their ground state, 3 runs (22 atoms): from 44 s (4 k-points, 1,573 bands, 100 eV screening cutoff) to 1.7 min (9 k-points, 1,573 bands, 100 eV screening cutoff) on 16 vCPUs (AMD EPYC), summing to 3.3 min.", "G₀W₀@r²SCAN quasiparticle energies with their ground state, 2 runs (22 atoms, 1 k-point): 43 s (1,573 bands, 100 eV screening cutoff) and 83 s (1,696 bands, 105 eV screening cutoff) on 4 vCPUs (AMD EPYC).", "G₀W₀@r²SCAN quasiparticle energies with their ground state (22 atoms, 1 k-point, 6,118 bands, 260 eV screening cutoff): 78 s on 60 vCPUs (AMD EPYC).", "r²SCAN+rVV10 single point with band energies (22 atoms, 18 k-points, bands at 3 k-points): 31 s on 16 vCPUs (Intel Xeon).", "r²SCAN single point (22 atoms, 18 k-points): 24 s on 4 vCPUs (AMD EPYC).", "r²SCAN single point (22 atoms, 64 k-points): 25 s on 16 vCPUs (AMD EPYC).", "r²SCAN single point with band energies, 4 runs (22 atoms): from 24 s (64 k-points, bands at 9 k-points) to 94 s (64 k-points, bands at 53 k-points) on 16 vCPUs (AMD EPYC), summing to 2.8 min.", "r²SCAN single point with band energies (22 atoms, 18 k-points, bands at 2 k-points): 21 s on 4 vCPUs (AMD EPYC).", "r²SCAN DFPT permittivity and Born charges with their ground state (22 atoms, 48 k-points, 600-point k-mesh for the field's response in a reduced basis): 10 min on 32 vCPUs (AMD EPYC).", "BSE@r²SCAN singlet and triplet excitons with their ground state and RPA screening, 3 runs (22 atoms, 15 valence and 4 conduction bands, 502 empty bands in the screening, 50 eV screening cutoff): from 3.1 min (18 k-points) to 8.3 min (32 k-points) on 16 vCPUs (AMD EPYC), summing to 15 min.", "r²SCAN+SOC single point with band energies (22 atoms, 18 k-points, with a search for the band edges over many further k-points): 2.4 min on 16 vCPUs (Intel Xeon).", "Together these used 13 vCPU-hours."]}}